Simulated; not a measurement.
{"formula": "RbBiMgTe3", "space_group": "P2_1/m", "property": "electric field gradients and quadrupole couplings", "method": {"name": "r²SCAN+rVV10", "program": "dft", "known_error": "In our tests on 74 crystals, 83 quadrupole couplings of various elements lay typically 10% from the measured ones, and within 25% four times in five, though small ones can be far off."}, "notes": ["The gradients are for atoms at rest. Vzz is the tensor's principal value of largest size. A coupling is the size of eQVzz/h, for the isotope's tabulated quadrupole moment Q (Stone, IAEA, INDC(NDS)-0833, 2021, and for Bi arXiv:2503.19488). A site's number counts its element's sites in the structure's order. The gradients are calculated with harder PAW data than usual, which can change the gradients at elements other than Bi by about a tenth.", "Spin–orbit coupling is left out, which can move the gradients at and beside Bi and Te. In our tests it moved some heavy elements' by next to nothing, and Bi's in Bi₂Se₃ by over half.", "The remaining notes are on the crystal's structure and ground state.", "Without spin–orbit coupling, the gap in r²SCAN+rVV10 of a compound of Pb, Bi or Po can be far wider than the real one, as it is in PbTe and Bi₂Te₃.", "With spin–orbit coupling a gap in r²SCAN+rVV10 is usually too narrow, so it needn't be nearer the real one than the gap without."], "caution": "Some of these results are doubtful; see the notes after them.", "structure": {"cell": {"a": 9.887, "b": 4.551, "c": 10.591, "beta": 107.21}, "sites": [["Rb", "2e", 0.2067, 0.25, 0.245], ["Bi", "2e", 0.6699, 0.25, 0.1249], ["Mg", "2e", 0.0866, 0.25, 0.6118], ["Te", "2e", 0.1117, 0.25, 0.8794], ["Te", "2e", 0.5377, 0.25, 0.8346], ["Te", "2e", 0.7931, 0.25, 0.468]], "relaxed_in": "r²SCAN+rVV10", "starting_structure": "a calculated one from the Alexandria database"}, "values": {"sites": {"Rb": {"Vzz_1e21_V_per_m2": -0.9, "asymmetry": 0.03, "isotope": "87Rb", "quadrupole_coupling_size_MHz": 2.9, "highest_NQR_line_MHz": 1.45}, "Bi": {"Vzz_1e21_V_per_m2": -9.64, "asymmetry": 0.03, "Vzz_axis": "towards a neighbouring Te", "isotope": "209Bi", "quadrupole_coupling_size_MHz": 98.4, "highest_NQR_line_MHz": 16.4}, "Mg": {"Vzz_1e21_V_per_m2": -0.48, "asymmetry": 0.92, "isotope": "25Mg", "quadrupole_coupling_size_MHz": 2.3, "highest_NQR_line_MHz": 0.617}, "Te1": {"Vzz_1e21_V_per_m2": -16.1, "asymmetry": 0.49}, "Te2": {"Vzz_1e21_V_per_m2": 19.6, "asymmetry": 0.19}, "Te3": {"Vzz_1e21_V_per_m2": 3.36, "asymmetry": 0.92}}}, "ground_state": {"method": "r²SCAN+rVV10", "program": "dft", "energy_above_hull_meV_per_atom": 7, "magnetic_order": "none"}, "notes_on_the_results": {"notes": ["By Löwdin's projections, Bi's p orbital along the axis of Vzz holds 0.86 electrons, and the two across it 0.84 each on average. These counts move charge from anions to cations, so they compare only between sites with like neighbours, and to about 0.03 electron. In our tests an imbalance of under 0.2 electron followed the gradient poorly.", "Where the asymmetry is near 1, Vzz's sign and axis say little."]}, "run_times": {"this_property": ["r²SCAN+rVV10 single point with electric field gradients (12 atoms, 80 k-points, 800 eV cutoff): 55 s on 16 vCPUs (Intel Xeon).", "r²SCAN+rVV10 single point (12 atoms, 80 k-points): 11 s on 16 vCPUs (AMD EPYC).", "Together these used 18 vCPU-minutes."]}}